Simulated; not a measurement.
{"material": "amorphous SiO₂/largely crystalline HfO₂ with an oxide layer of 50% La and 50% Pa", "family": "dipole layers between amorphous silica and largely crystalline hafnia", "design": {"dopant": "La", "codopant": "Pa", "share": 50}, "added_cations_1e14_per_cm2": {"La": 3.63, "Pa": 3.63}, "method": "Learned potentials made this structure. NEP89 quenched the two films, and PET-MAD relaxed them, and then, with every mass set to 25 u, melted the middle of the stack at 5000 K, held it at 3200 K for 4.5 ps, cooled it to 1400 K in 9 ps and then to 100 K, and relaxed it. r²SCAN at 500 eV (PAW, Γ point, dipole correction) then relaxed it for up to 12 steps, towards 0.12 eV/Å. Atoms tagged 0 stayed where the potentials put them, and those tagged 2 moved as one body. The undoped stacks' and crystalline oxides' values were calculated beforehand in the DFT code, with the same PAW files. A threshold shift is the vacuum step of a blank, which is the same stack with a layer of HfO₂, less this stack's.", "check_against_measurements": "This method missed its check: for six elements, differences between mean shifts were 0.32 V off, where 0.25 was allowed and predicting no change gives 0.44. That supports a large change's direction, and not its size. The other quantities are unchecked. No measured shift was compared for Pa.", "limits": "There is no silicon channel, gate metal or fixed charge, and the layer was put at the interface by hand. The potentials have no explicit long-range electrostatics. PET-MAD's energies favour large dipoles more than r²SCAN's do, so it probably exaggerates differences between layers. The slab's free faces can set its gap. The melt's height is fixed by an assumed volume for each oxide, which the added thickness mostly repeats.", "note": "This is one small glass. Its step scatters from glass to glass by 0.6 to 1.2 V, depending on the layer, so only the mean of many is a prediction. A state's shares are as the DFT code divides it among the atoms, and another division would give other shares.", "zero_of_the_shifts": "The blank only adds HfO₂ to HfO₂, which should shift nothing, yet its vacuum step lies 0.26 ± 0.05 V from that of the stack with no layer, for an unknown cause. So the zero of these shifts is unsure by about that much, and those from the blank were mostly more negative than the measured ones.", "threshold_shift_of_all_cells_V": {"mean": -0.387, "standard_error": 0.07, "cells": 128, "mean_from_the_stack_with_no_layer": -0.122}, "r2SCAN": {"vacuum_step_hafnia_less_silica_eV": -0.502, "slab_gap_eV": 2.697, "highest_filled_state_shares": {"O": 0.95, "Si": 0.0, "Hf": 0.05, "La": 0.0, "Pa": 0.0}, "lowest_empty_state_shares": {"O": 0.12, "Si": 0.0, "Hf": 0.01, "La": 0.01, "Pa": 0.86}, "threshold_shift_V": -1.352, "largest_force_left_eV_per_angstrom": 0.637, "dopants": {"La": {"effective_coordination_number": 5.73, "oxygen_bond_angstrom": 2.461, "share_of_its_oxygens_on_Si": 0.29, "share_of_its_oxygens_on_Hf": 0.62}, "Pa": {"effective_coordination_number": 5.65, "oxygen_bond_angstrom": 2.186, "share_of_its_oxygens_on_Si": 0.25, "share_of_its_oxygens_on_Hf": 0.65}}, "Si_O_Si_bridges": 43, "oxygens_on_one_Si": 10, "O_O_bonds": 0}, "structure_from_the_learned_potentials": {"cell_angstrom": [10.5, 10.5, 30.0], "elements": "O O O O O O O O O O Si O O Si O Si O Si Si Si O O Si O Si Si O O O O O O O O O Si Si Si Si O O O O Si Si Si Si O O O O O O Si O Si Si Si O Si Si O O O Si O O O O O O O Hf O O Hf O O O Hf Hf O Hf O Hf Hf Hf Hf O Hf O O Hf O O O Hf Hf Hf O O O O O O O O O O O O Hf Hf O Hf Hf O O O Hf O O Hf O O O O O Hf O O O O O O Hf O O Hf O O O O Hf La O O O O Pa Pa O O O O O O Pa O La La O O O O O Pa La", "tags": "000000101001100110010111001110000001011111110011010100101011101010111111111211222211112211212122112222211112221211221211111121212122122122112222111111111111111111111111", "positions_angstrom": [[5.554, 1.892, 6.399], [6.562, 4.452, 5.891], [10.26, 9.547, 7.836], [0.335, 1.472, 8.955], [4.855, 10.169, 7.764], [3.696, 0.195, 5.423], [8.71, 5.362, 11.638], [0.95, 10.071, 5.51], [8.028, 9.508, 15.487], [6.982, 8.707, 7.864], [5.445, 3.518, 6.693], [5.006, 4.901, 17.272], [2.7, 0.219, 11.907], [2.313, 3.588, 6.327], [0.058, 5.784, 8.102], [3.471, 7.221, 9.798], [1.843, 2.725, 12.074], [0.138, 5.9, 6.488], [1.889, 1.726, 8.559], [8.702, 0.484, 15.524], [4.656, 7.613, 8.669], [2.253, 6.217, 9.357], [1.464, 3.496, 13.468], [8.08, 3.752, 9.706], [2.177, 0.62, 5.883], [10.296, 10.442, 9.165], [6.91, 2.607, 12.534], [1.79, 8.599, 12.671], [9.256, 2.637, 11.813], [8.821, 9.131, 5.806], [3.919, 3.954, 6.235], [5.776, 3.847, 8.283], [0.394, 7.495, 6.138], [2.238, 0.575, 7.491], [6.264, 9.827, 5.623], [5.397, 3.019, 12.924], [7.304, 8.705, 6.251], [2.951, 1.766, 11.442], [0.675, 5.808, 9.585], [0.551, 4.797, 13.203], [8.722, 10.444, 9.575], [6.242, 6.989, 12.49], [4.063, 6.514, 11.12], [5.471, 5.897, 11.63], [7.601, 5.665, 6.333], [6.919, 4.729, 9.087], [8.162, 1.59, 12.529], [0.593, 2.551, 14.449], [7.612, 5.646, 7.956], [6.255, 5.563, 10.259], [9.173, 5.46, 5.887], [10.272, 0.195, 15.955], [2.057, 3.175, 7.874], [10.387, 9.056, 6.294], [0.623, 9.853, 10.44], [5.102, 0.3, 6.279], [7.733, 9.646, 10.584], [5.566, 8.991, 8.629], [4.406, 2.101, 12.036], [1.922, 9.388, 11.291], [9.221, 3.995, 10.843], [7.103, 7.134, 5.796], [6.169, 9.518, 10.073], [1.957, 2.213, 5.46], [9.201, 6.975, 11.6], [1.336, 4.87, 5.977], [2.882, 8.673, 10.2], [8.27, 8.142, 10.901], [5.225, 4.568, 12.515], [0.035, 6.91, 10.612], [2.872, 1.721, 9.835], [7.805, 0.145, 11.895], [5.212, 3.559, 19.077], [1.8, 0.818, 17.981], [5.706, 10.023, 19.352], [1.303, 7.299, 23.045], [9.996, 3.367, 16.621], [9.959, 4.85, 18.896], [8.303, 5.933, 24.521], [10.053, 4.634, 24.15], [4.806, 2.05, 23.048], [4.806, 5.93, 24.517], [10.021, 6.676, 19.696], [8.384, 1.953, 20.981], [0.862, 1.85, 16.388], [0.621, 5.103, 17.17], [6.551, 9.882, 24.147], [6.556, 4.637, 24.148], [6.757, 2.229, 18.917], [6.517, 6.201, 20.431], [6.552, 8.41, 22.755], [2.294, 5.829, 16.092], [1.302, 2.048, 23.049], [1.28, 6.687, 20.762], [1.302, 8.739, 24.57], [8.301, 0.68, 24.524], [7.121, 5.993, 17.211], [9.922, 0.692, 20.352], [10.051, 9.884, 24.148], [3.054, 3.159, 22.763], [10.054, 3.16, 22.762], [8.3, 8.739, 24.567], [4.807, 3.49, 24.574], [10.119, 5.83, 15.67], [1.246, 1.688, 20.828], [3.766, 8.95, 17.525], [2.76, 1.368, 15.507], [4.8, 0.68, 24.52], [10.053, 8.409, 22.758], [3.053, 8.411, 22.758], [0.067, 9.352, 19.424], [8.303, 7.298, 23.042], [3.059, 5.59, 20.467], [9.418, 7.377, 13.128], [4.802, 7.298, 23.043], [3.054, 4.634, 24.15], [4.191, 2.228, 17.908], [1.304, 5.929, 24.518], [4.76, 1.918, 20.668], [8.484, 3.006, 18.061], [8.573, 7.113, 18.014], [3.355, 6.752, 18.837], [4.333, 8.626, 19.481], [8.172, 10.125, 20.017], [8.304, 3.491, 24.574], [7.64, 4.152, 16.6], [10.05, 5.881, 22.562], [8.034, 1.328, 16.729], [8.303, 2.047, 23.049], [2.964, 3.768, 19.658], [1.303, 3.488, 24.577], [3.046, 0.632, 22.563], [7.08, 4.791, 19.047], [3.053, 5.883, 22.563], [10.049, 0.632, 22.564], [2.859, 1.51, 19.711], [4.803, 8.738, 24.571], [6.55, 0.632, 22.563], [6.663, 0.914, 20.464], [4.71, 7.279, 20.99], [1.3, 0.679, 24.522], [6.555, 5.882, 22.56], [6.556, 3.161, 22.76], [3.052, 9.885, 24.148], [8.895, 4.269, 14.571], [5.016, 4.814, 20.625], [1.863, 8.643, 15.845], [8.342, 7.016, 20.844], [1.955, 3.504, 17.059], [3.811, 3.212, 15.999], [3.939, 6.965, 16.624], [2.88, 9.925, 19.834], [2.868, 3.921, 14.184], [6.072, 7.34, 18.849], [4.163, 7.537, 14.657], [7.4, 6.178, 15.043], [0.193, 4.36, 10.219], [6.708, 8.026, 14.304], [6.092, 7.721, 16.47], [1.043, 6.91, 14.13], [7.532, 9.229, 17.973], [8.599, 1.325, 14.084], [5.636, 9.672, 13.918], [9.896, 1.701, 18.663], [5.31, 2.752, 14.512], [0.746, 7.073, 18.043], [1.411, 9.18, 17.848], [3.374, 9.86, 14.282]]}, "structure_after_r2SCAN": {"cell_angstrom": [10.5, 10.5, 30.0], "elements": "O O O O O O O O O O Si O O Si O Si O Si Si Si O O Si O Si Si O O O O O O O O O Si Si Si Si O O O O Si Si Si Si O O O O O O Si O Si Si Si O Si Si O O O Si O O O O O O O Hf O O Hf O O O Hf Hf O Hf O Hf Hf Hf Hf O Hf O O Hf O O O Hf Hf Hf O O O O O O O O O O O O Hf Hf O Hf Hf O O O Hf O O Hf O O O O O Hf O O O O O O Hf O O Hf O O O O Hf La O O O O Pa Pa O O O O O O Pa O La La O O O O O Pa La", "tags": "000000101001100110010111001110000001011111110011010100101011101010111111111211222211112211212122112222211112221211221211111121212122122122112222111111111111111111111111", "positions_angstrom": [[5.554, 1.892, 6.399], [6.562, 4.452, 5.891], [10.26, 9.547, 7.836], [0.335, 1.472, 8.955], [4.855, 10.169, 7.764], [3.696, 0.195, 5.423], [8.658, 5.412, 11.495], [0.95, 10.071, 5.51], [8.161, 9.638, 15.364], [6.982, 8.707, 7.864], [5.445, 3.518, 6.693], [5.002, 5.42, 17.233], [2.903, 0.226, 11.794], [2.313, 3.588, 6.327], [0.058, 5.784, 8.102], [3.491, 7.188, 9.806], [1.751, 2.5, 12.288], [0.138, 5.9, 6.488], [1.889, 1.726, 8.559], [9.026, 0.495, 15.262], [4.656, 7.613, 8.669], [2.3, 6.153, 9.355], [1.26, 3.526, 13.464], [8.079, 3.731, 9.645], [2.177, 0.62, 5.883], [10.296, 10.442, 9.165], [6.927, 2.552, 12.802], [1.709, 8.807, 12.708], [9.194, 2.638, 11.677], [8.821, 9.131, 5.806], [3.919, 3.954, 6.235], [5.776, 3.847, 8.283], [0.394, 7.495, 6.138], [2.238, 0.575, 7.491], [6.264, 9.827, 5.623], [5.43, 3.133, 13.031], [7.304, 8.705, 6.251], [2.97, 1.832, 11.47], [0.71, 5.78, 9.563], [0.4, 4.781, 12.948], [8.723, 10.462, 9.555], [6.288, 7.197, 12.363], [4.063, 6.514, 11.165], [5.518, 5.982, 11.658], [7.601, 5.665, 6.333], [6.919, 4.729, 9.087], [8.194, 1.592, 12.457], [0.331, 2.863, 14.603], [7.612, 5.646, 7.956], [6.189, 5.468, 10.276], [9.173, 5.46, 5.887], [10.575, 0.17, 15.903], [2.057, 3.175, 7.874], [10.387, 9.056, 6.294], [0.661, 9.916, 10.442], [5.102, 0.3, 6.279], [7.732, 9.656, 10.552], [5.566, 8.991, 8.629], [4.376, 2.346, 12.073], [1.971, 9.454, 11.274], [9.213, 4.019, 10.781], [7.103, 7.134, 5.796], [6.166, 9.483, 10.069], [1.957, 2.213, 5.46], [9.266, 6.976, 11.552], [1.336, 4.87, 5.977], [2.85, 8.615, 10.213], [8.363, 8.201, 10.911], [5.421, 4.712, 12.67], [0.101, 6.909, 10.569], [2.829, 1.854, 9.869], [7.664, 0.199, 11.808], [5.167, 4.175, 18.953], [1.644, 1.224, 17.984], [5.789, 10.673, 19.111], [1.301, 8.044, 22.863], [9.888, 4.026, 16.741], [9.984, 5.442, 19.012], [8.3, 6.678, 24.339], [10.051, 5.379, 23.968], [4.803, 2.795, 22.866], [4.803, 6.675, 24.335], [10.037, 7.345, 19.651], [8.416, 2.666, 20.752], [0.405, 2.246, 16.588], [0.71, 5.57, 17.16], [6.549, 10.627, 23.965], [6.553, 5.382, 23.966], [6.77, 2.858, 18.686], [6.496, 6.891, 20.306], [6.549, 9.155, 22.573], [2.472, 5.925, 16.091], [1.3, 2.793, 22.867], [1.31, 7.429, 20.645], [1.299, 9.484, 24.388], [8.299, 1.426, 24.342], [7.077, 6.54, 17.132], [9.94, 1.242, 20.218], [10.049, 10.629, 23.966], [3.052, 3.904, 22.581], [10.051, 3.905, 22.58], [8.298, 9.484, 24.385], [4.804, 4.235, 24.392], [10.388, 6.194, 15.535], [1.212, 2.348, 20.652], [3.705, 9.536, 17.302], [2.585, 1.709, 15.506], [4.797, 1.426, 24.338], [10.051, 9.154, 22.576], [3.051, 9.156, 22.576], [-0.111, 9.801, 19.163], [8.3, 8.043, 22.86], [3.05, 6.25, 20.326], [9.546, 7.262, 13.084], [4.8, 8.043, 22.861], [3.052, 5.379, 23.968], [4.087, 2.734, 17.905], [1.301, 6.674, 24.336], [4.78, 2.604, 20.534], [8.546, 3.893, 18.332], [8.6, 7.599, 17.872], [3.362, 7.41, 18.686], [4.392, 9.305, 19.242], [8.174, 10.742, 20.0], [8.302, 4.236, 24.392], [7.636, 4.679, 16.701], [10.048, 6.626, 22.38], [8.591, 1.624, 16.303], [8.301, 2.792, 22.867], [2.915, 4.459, 19.497], [1.3, 4.233, 24.395], [3.043, 1.377, 22.381], [7.119, 5.417, 19.065], [3.051, 6.628, 22.381], [10.046, 1.377, 22.382], [2.845, 2.076, 19.575], [4.8, 9.483, 24.389], [6.548, 1.377, 22.381], [6.673, 1.575, 20.267], [4.73, 8.014, 20.808], [1.298, 1.424, 24.34], [6.552, 6.627, 22.378], [6.553, 3.906, 22.578], [3.049, 10.63, 23.966], [8.878, 4.768, 14.584], [4.981, 5.505, 20.462], [2.007, 8.65, 15.75], [8.316, 7.76, 20.671], [1.754, 3.73, 17.1], [3.552, 3.521, 15.962], [3.903, 7.417, 16.529], [2.998, 10.557, 19.767], [2.621, 4.184, 14.093], [6.091, 7.962, 18.67], [4.23, 7.692, 14.504], [7.398, 6.615, 15.025], [0.198, 4.335, 10.167], [6.558, 8.37, 14.193], [6.012, 8.21, 16.302], [1.338, 6.812, 13.9], [7.715, 9.763, 17.901], [9.011, 1.078, 13.751], [5.472, 10.034, 13.939], [9.809, 2.272, 18.537], [5.152, 3.009, 14.601], [0.778, 7.534, 17.947], [1.354, 9.626, 17.606], [3.21, 10.218, 14.326]]}, "run_times": ["melt and quench of 2 cells with the learned potential PET-MAD, 64 runs (168 atoms): 1,933 to 6,230 s each on 4 vCPUs (AMD EPYC, Intel Xeon).", "r²SCAN relaxation, 128 runs (168 atoms): 371 to 2,107 s each on 16 vCPUs (AMD EPYC, Intel Xeon).", "HSE06 single point, 4 runs (168 atoms): 621 to 896 s each on 16 vCPUs (AMD EPYC, Intel Xeon)."]}